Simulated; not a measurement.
{"material": "amorphous B₆₈Y₃₂ oxide", "nominal_atomic_percent": {"B": 27.2, "O": 60.0, "Y": 12.8}, "how_its_cells_were_made": "The learned potential PET-MAD-S 1.6 cooled 6 melts of about 100 atoms (starting temperature 3100 to 3800 K) at 84 to 100 K/ps, with its pressure corrected to DFT's, to 45% of their starting temperature, and then to 300 K in a few ps. VASP, in r²SCAN+rVV10 without spin, then relaxed each glass's atoms and volume at 0 K. Springs kept the hot anions from pairing. So fast a quench leaves more disorder than a real glass has, and the composition may really crystallise or unmix.", "cell": "Number 6 of 6. One cell's values scatter about the glass's.", "atoms_in_the_cell": {"B": 27, "O": 60, "Y": 13}, "structure": {"method": "A learned potential's quench, last relaxed in r²SCAN+rVV10 by our DFT code.", "cubic_cell_side_angstrom": 10.548, "positions_angstrom": {"B": [[8.96, 9.27, 6.36], [5.9, 5.5, 4.01], [9.83, 7.55, 0.47], [4.34, 10.45, 10.22], [3.07, 3.08, 2.18], [7.01, 5.74, 8.43], [9.18, 3.6, 3.25], [3.69, 3.9, 5.61], [8.04, 3.51, 7.79], [2.72, 8.23, 4.5], [4.66, 6.38, 8.86], [0.61, 6.98, 9.06], [1.18, 10.19, 3.89], [2.08, 0.86, 9.84], [4.29, 8.07, 0.79], [9.95, 5.69, 3.08], [6.57, 10.48, 4.49], [7.78, 9.66, 8.55], [3.57, 5.83, 4.16], [5.71, 3.29, 6.9], [4.66, 1.06, 7.94], [1.15, 4.44, 2.15], [10.48, 3.78, 7.75], [7.15, 10.44, 2.63], [0.23, 0.14, 6.59], [8.5, 1.83, 1.69], [3.86, 0.85, 1.9]], "O": [[6.05, 6.21, 9.35], [3.23, 2.66, 5.4], [0.22, 10.36, 2.96], [8.95, 2.17, 0.47], [10.17, 8.03, 1.68], [3.79, 2.02, 2.71], [3.11, 7.06, 3.93], [4.62, 5.31, 3.37], [3.85, 0.44, 7.09], [2.94, 10.23, 9.83], [7.86, 0.02, 4.01], [0.77, 4.19, 0.9], [9.27, 4.0, 7.12], [1.68, 0.58, 4.73], [10.35, 1.43, 6.55], [3.03, 5.02, 5.12], [7.15, 6.29, 7.23], [7.51, 9.18, 2.12], [10.45, 3.24, 9.02], [8.03, 2.29, 8.47], [3.43, 8.84, 5.5], [0.75, 5.55, 2.88], [2.99, 7.82, 0.84], [0.13, 7.98, 9.99], [6.0, 10.26, 5.67], [0.28, 5.7, 9.35], [0.95, 10.28, 7.65], [2.49, 2.01, 9.34], [6.85, 4.58, 3.85], [8.7, 6.81, 0.24], [6.84, 8.73, 8.44], [1.61, 8.82, 3.92], [9.37, 6.56, 3.92], [8.0, 10.3, 9.74], [8.93, 2.34, 2.87], [1.94, 3.51, 2.88], [0.89, 0.55, 10.46], [3.86, 5.48, 9.46], [1.13, 3.94, 7.14], [7.4, 0.97, 1.71], [7.71, 4.62, 8.79], [8.2, 8.35, 5.75], [4.85, 4.16, 6.3], [1.4, 7.39, 8.07], [8.7, 9.95, 7.55], [5.13, 0.45, 9.1], [3.15, 10.36, 2.34], [4.41, 7.36, 7.97], [5.78, 0.04, 3.33], [3.41, 3.7, 1.04], [10.14, 9.68, 5.76], [5.31, 2.3, 7.76], [4.53, 0.93, 0.71], [9.69, 3.85, 4.48], [6.72, 3.77, 0.53], [7.03, 3.59, 6.71], [4.89, 9.19, 0.12], [6.09, 6.61, 4.79], [5.31, 7.23, 1.21], [9.14, 4.71, 2.38]], "Y": [[5.98, 8.07, 6.42], [9.24, 8.78, 3.58], [8.14, 5.36, 5.45], [2.72, 8.98, 7.74], [5.13, 5.04, 0.91], [3.9, 0.56, 4.82], [9.86, 1.08, 8.97], [2.0, 4.13, 9.56], [9.17, 4.48, 0.02], [6.98, 8.27, 0.16], [1.45, 9.3, 1.2], [0.95, 2.77, 5.27], [6.69, 1.84, 10.19]]}}, "density": {"method": "The volume that VASP's r²SCAN+rVV10 gave after the learned potential's quench.", "known_error": "It was 4% from the measured density (root mean square) in 45 oxide glasses and dense films.", "g_per_cm3": 3.41}, "thermal_conductivity": {"method": "Calculated by the harmonic theory of Allen and Feldman, in r²SCAN+rVV10 without spin, by our plane-wave PAW DFT code. That relaxed the cell's atoms again at its volume, to 0.003 eV/Å, and found its force constants by perturbation theory, at 500 eV and Γ. They were interpolated to 4×4×4 wavevectors, with the long-ranged forces of the Born charges. A mode's diffusivity sums its couplings to the others by the heat flux, and we gave that sum's delta function a Gaussian's standard deviation of 1.6 meV, which is four spacings of the lower half of the modes. The modes have Bose–Einstein statistics, and the structure is frozen at every temperature. Anharmonicity, the long free paths of sound waves, any electrons' heat and a film's interfaces are left out.", "known_error": "It usually reads low, and it failed its check on films. For about 55 bulk oxide glasses at room temperature, it gave a median 0.8 of the measured value, and 0.65 to 1.1 for eight in ten. About a quarter of those were measured as diffusivities, which we multiplied by our own heat capacities. For 19 oxide and nitride films the median was 0.8 too, but that range was 0.5 to 1.6, and it predicted the changes between one laboratory's films no better than assuming none. In–Zn and In–Ga–Zn oxides read 0.45 to 0.75, and no oxide of Hf or Zr could be checked. Other temperatures are nearly unchecked, and the cold values can be much lower still, as Si₃N₄'s was at 100 K.", "at_300_k_w_per_m_k": 0.596, "along_x_y_and_z_at_300_k_w_per_m_k": [0.606, 0.614, 0.568], "by_temperature_w_per_m_k": {"100 K": 0.357, "150 K": 0.458, "200 K": 0.52, "250 K": 0.563, "300 K": 0.596, "400 K": 0.645, "500 K": 0.68, "600 K": 0.706}}, "dielectric_response": {"method": "Perturbation theory in r²SCAN+rVV10 by our DFT code, on a shifted 2×2×2 mesh, with the ions' part from the harmonic modes at Γ. One soft mode can dominate that part in a cell.", "known_error": "These weren't themselves checked against measurements. In 356 oxide cells both constants were a median 2% above those of a method in VASP, whose static constant erred by about 25% against measured oxides. That one was 1.6 to 1.8 times too high for five of nine films with much La or Zr, and only 0.4 to 0.6 of the four highest measured constants, those of Nb₂O₅, SrTa₂O₆, LaLuO₃ and a bismuth borate.", "electronic_dielectric_constant": 2.89, "static_dielectric_constant": 7.91, "mean_born_charges_e": {"B": 2.24, "O": -1.81, "Y": 3.69}}, "run_times": ["r²SCAN+rVV10 relaxation, perturbation theory with a field and Allen–Feldman sums in our DFT code (100 atoms): 378 s on 16 vCPUs (AMD EPYC)."]}